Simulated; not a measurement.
{"formula": "VTe2", "space_group": "R3m", "property": "relaxed structure and formation energy", "method": {"name": "r²SCAN+rVV10", "program": "dft", "known_error": "On layered crystals in our tests, it missed measured formation enthalpies by 0.08 eV per atom and volumes by 1.9% on average. Its competing phases and elements may have used one too. Put on one zero, their energies agreed within 0.13 meV per atom in nine of ten, but about one magnetic run in fifty ended in another state."}, "notes": ["A learned potential took the relaxation's first steps, and DFT finished it. No distortion of lower symmetry was looked for, except any that an order of spins or orbitals brings, so the crystal may be unstable against one.", "The values with spin–orbit coupling rest on a further run, with no atom moved and the spins started along c. All the others leave it out.", "The hull is built from a list of measured and predicted phases of these elements, in the same method. Most of those were relaxed by a learned potential and then loosely by DFT, which in a few left the potential's cell as it was.", "In our tests the cohesive energies of 22 transition metals missed by 0.4 eV per atom on average, and a compound carries its elements' errors in proportion.", "A label such as Te1 counts that element's sites, in the structure's order.", "The formation energy is relative to bcc V and trigonal Te.", "r²SCAN+rVV10 can give a metal moments that are too large, or that the real one lacks, and can choose the wrong order."], "caution": "Some of these results are doubtful; see the notes after them.", "values": {"formation_energy_eV_per_atom": -0.41, "energy_above_hull_meV_per_atom": 136, "cohesive_energy_eV_per_atom": 3.72, "band_gap_eV": 0.0, "states_at_fermi_level_per_eV_per_atom": 0.11, "unenhanced_sommerfeld_coefficient_mJ_per_K2_per_mol_of_atoms": 0.25, "density_g_per_cm3": 6.49, "volume_Å3_per_atom": 26.09, "magnetic_order": "antiferromagnetic", "kind_of_order_is_decided_in_this_method": false, "net_moment_μB_per_formula_unit": 0.0, "formation_energy_with_spin_orbit_eV_per_atom": -0.405, "band_gap_with_spin_orbit_eV": 0.0, "states_at_fermi_level_with_spin_orbit_per_eV_per_atom": 0.11, "dimensions_of_bonding": 2, "is_polar": true, "nearest_neighbours_Å": {"V–Te": 2.71}, "neighbours": {"V": "6 Te at 2.71 Å [VTe₆ trigonal prism]", "Te1": "3 V at 2.71 Å", "Te2": "3 V at 2.71 Å"}, "shortest_distances_of_other_pairs_Å": {"V–V": 3.61}, "lowest_mixture_of_other_formulas": [{"formula": "V5Te8", "space_group": "C2/m", "share_of_atoms": 0.867, "formation_energy_eV_per_atom": -0.555, "structure_is_from": "the Materials Project"}, {"formula": "Te", "share_of_atoms": 0.133}], "energy_above_that_mixture_meV_per_atom": 71}, "measured": ["Measured on VTe2 (C2/m): volume 24.47 Å³/atom (diffraction)."], "structure": {"cell": {"a": 3.613, "c": 20.772}, "sites": [["V", "3a", 0, 0, 0], ["Te", "3a", 0, 0, 0.2502], ["Te", "3a", 0, 0, 0.4168]], "relaxed_in": "r²SCAN+rVV10", "before_relaxation": {"source": "a calculated one from the Open Quantum Materials Database", "space_group": "R3m", "cell": {"a": 3.596, "c": 21.145}, "sites": [["V", "3a", 0, 0, 0], ["Te", "3a", 0, 0, 0.2509], ["Te", "3a", 0, 0, 0.416]]}}, "notes_on_the_results": {"notes": ["The states at the Fermi level are averaged over about 0.1 eV. Its bands overlap so little that this average may be what gives it most of them, so they and the Sommerfeld coefficient are only rough.", "Through its 6 Te, V shares edges with 6 V.", "The strongest bonds, judged by their lengths, form layers, and the shortest contact between those is Te–Te at 4.04 Å.", "The crystal lies 136 meV per atom above another structure of this formula, one built by analogy with a form of MnTe₂, in space group Pa-3. That structure has a formation energy of −0.547 eV per atom and 25.7 Å³ per atom, and is listed with 12 atoms in its primitive cell. On its own mesh of k-points, that structure's gap is 0.5 eV in r²SCAN+rVV10 (a full calculation may find another magnetic order, and a gap that differs by about 1 eV).", "Another structure of this formula, one from the Materials Project in space group P-3m1, lies 33 meV per atom below the crystal.", "The magnetic order is undecided, since the lowest states are too close to rank with confidence.", "The V ions lie on a symmetry axis and, by a rough count from the net moment, may have their d level partly filled, and no run started from a Jahn–Teller distortion that alternates from ion to ion. So r²SCAN+rVV10 could have missed a gap that needs such a distortion, or an order of the orbitals or charges.", "Any gap is under 0.05 eV, as the valence and conduction bands touch or nearly do. They are at most 0.02 eV apart.", "With spin–orbit coupling it has no gap, as the valence and conduction bands overlap by at least 0.02 eV.", "Its bands, in r²SCAN+rVV10, touch or overlap only slightly, and that functional can close a real gap."]}, "run_times": {"relaxation_and_ground_state": ["r²SCAN+rVV10 single point, 8 runs: from 7 s (3 atoms, 578 k-points, light settings) to 18 s (3 atoms, 1,600 k-points, spin-polarised, light settings) on 4 vCPUs (AMD EPYC), summing to 89 s.", "r²SCAN+rVV10 single point, 5 runs (spin-polarised, light settings): from 7 s (12 atoms, 196 k-points) to 35 s (12 atoms, 400 k-points) on 16 vCPUs (AMD EPYC), summing to 93 s.", "r²SCAN+rVV10 relaxation (3 atoms, 256 k-points, spin-polarised, 8 steps): 22 s on 4 vCPUs (AMD EPYC).", "r²SCAN+rVV10 relaxation, 5 runs (spin-polarised): from 20 s (3 atoms, 2,916 k-points, 5 steps) to 56 s (6 atoms, 560 k-points, 8 steps) on 16 vCPUs (AMD EPYC), summing to 3.1 min.", "r²SCAN+rVV10 single point with band energies, 4 runs (6 atoms, 1,600 k-points, spin-polarised): from 16 s (bands at 30 k-points) to 44 s (bands at 529 k-points) on 16 vCPUs (AMD EPYC), summing to 1.9 min.", "r²SCAN+rVV10 single point with density of states (6 atoms, 128 k-points, 1,024-point k-mesh for the density of states, spin-polarised): 15 s on 16 vCPUs (AMD EPYC).", "r²SCAN+rVV10+SOC single point with density of states (6 atoms, 128 k-points, 1,024-point k-mesh for the density of states): 50 s on 16 vCPUs (AMD EPYC).", "r²SCAN+rVV10+SOC single point with band energies (6 atoms, 128 k-points, bands at 13 k-points): 33 s on 16 vCPUs (AMD EPYC).", "Together these used 2.3 vCPU-hours."]}}